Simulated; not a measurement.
{"formula": "V6IrPd", "space_group": "Pm-3", "property": "electric field gradients and quadrupole couplings", "method": {"name": "r²SCAN", "program": "dft", "known_error": "In our tests on 74 crystals, 83 quadrupole couplings of various elements lay typically 10% from the measured ones, and within 25% four times in five, though small ones can be far off."}, "notes": ["The gradients are for atoms at rest. Vzz is the tensor's principal value of largest size. A coupling is the size of eQVzz/h, for the isotope's tabulated quadrupole moment Q (Stone, IAEA, INDC(NDS)-0833, 2021).", "Spin–orbit coupling is left out, which can move the gradients at and beside Ir. In our tests it moved some heavy elements' by next to nothing, and Bi's in Bi₂Se₃ by over half."], "values": {"sites": {"V": {"Vzz_1e21_V_per_m2": -1.91, "asymmetry": 0.47, "Vzz_axis": "along ⟨100⟩", "isotope": "51V", "quadrupole_coupling_size_MHz": 2.41, "highest_NQR_line_MHz": 0.504}, "Ir": {"Vzz_1e21_V_per_m2": 0.0}, "Pd": {"Vzz_1e21_V_per_m2": 0.0}}}, "structure": {"cell": {"a": 4.766}, "sites": [["V", "6f", 0.2478, 0, 0.5], ["Ir", "1a", 0, 0, 0], ["Pd", "1b", 0.5, 0.5, 0.5]], "relaxed_in": "r²SCAN", "starting_structure": "a calculated one from the Open Quantum Materials Database"}, "ground_state": {"method": "r²SCAN", "program": "dft", "energy_above_hull_meV_per_atom": 14, "magnetic_order": "none"}, "notes_on_the_results": {"notes": ["By Löwdin's projections, V's d orbitals hold 3.98 electrons, and dxy + dx²−y² − (dxz + dyz)/2 − dz² is +0.17, with z along the axis of Vzz. These counts move charge from anions to cations, so they compare only between sites with like neighbours, and to about 0.03 electron. A positive imbalance makes Vzz more positive, but uneven p orbitals, which aren't counted, often outweigh it."]}, "run_times": {"this_property": ["r²SCAN single point with electric field gradients (8 atoms, 3,456 k-points): 9 s on 16 vCPUs (AMD EPYC).", "r²SCAN single point with electric field gradients (8 atoms, 2,000 k-points): 19 s on 4 vCPUs (AMD EPYC).", "r²SCAN single point (8 atoms, 864 k-points): 14 s on 4 vCPUs (AMD EPYC).", "Together these used 4.6 vCPU-minutes."]}}